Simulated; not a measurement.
{"formula": "ZnO", "space_group": "P6_3mc", "property": "point defect", "of": {"defect": "F on O's site", "site": ["O", "2a", 0, 0, 0.1252]}, "method": {"name": "r²SCAN supercell at one k-point, searched from several starting structures in PBEsol, corrected for its size, and set against HSE06's band edges", "program": "VASP 6.6.1, with our DFT code for the band edges and the permittivity, and pydefect 0.10.1 for the correction"}, "notes": ["The remaining notes are on the crystal's structure and ground state.", "A crystal with this formula and space group has been made, but this one began from another, predicted structure, and needn't have the same arrangement of atoms.", "The gap of an oxide of Zn, Cd, In or tetravalent Sn in r²SCAN is often half the real one."], "caution": "Some of these results are doubtful; see the notes after them.", "structure": {"cell": {"a": 3.224, "c": 15.732}, "sites": [["Zn", "2a", 0, 0, 0], ["Zn", "2b", "1/3", "2/3", 0.1665], ["Zn", "2b", "1/3", "2/3", 0.8333], ["O", "2a", 0, 0, 0.1252], ["O", "2b", "1/3", "2/3", 0.292], ["O", "2b", "1/3", "2/3", 0.9588]], "relaxed_in": "r²SCAN", "starting_structure": "a calculated one from the Open Quantum Materials Database"}, "values": {"host_band_gap_eV": 2.44, "stable_charges": [1, 0], "transition_levels": [{"charges": "+1/0", "above_valence_band_eV": 2.41, "below_conduction_band_eV": 0.03, "kind": "shallow donor"}], "formation_energy_with_fermi_level_at_valence_band_top_eV": {"+1": -2.0, "0": 0.4}, "formation_energy_with_fermi_level_in_mid_gap_eV": -0.78, "growth_for_these_energies": {"favours_the_defect": "most", "chemical_potentials_from_elements_at_0_K_eV": {"F": -3.89, "O": -3.26}, "in_equilibrium_with": ["elemental Zn", "solid ZnF₂ from the Materials Project"]}}, "ground_state": {"method": "r²SCAN", "program": "our DFT code", "energy_above_hull_meV_per_atom": 6, "magnetic_order": "none"}, "notes_on_the_results": {"notes": ["Charges from +1 to −1 were calculated, in a supercell of 108 atoms whose images lie 9.7 Å apart. There, at one mean-value k-point, away from Γ, VASP relaxed eleven defect structures with PBEsol, and then, with r²SCAN, the best at each charge that the defect held. A relaxation stops, often at its first step in the second functional, once it is predicted to gain under 4 meV more in the first or 8 meV in the second, and that gain is counted. One that runs out of steps may have up to 50 meV left. The size correction (after Kumagai and Oba) uses a static permittivity of 9.1 to 9.4 by axis. Of three sites it is on the one that is lowest at a charge of +1, by 0.01 and 0.03 eV in PBEsol. Its other charges were started only there, and on another site its levels may differ.", "Aligned by the mean electrostatic potential, HSE06's valence-band top lies 0.91 eV below r²SCAN's, and its conduction-band bottom 0.37 eV above r²SCAN's, whose gap is 1.16 eV with the supercell's settings. Unless it is said below, a deep level stays put while those edges move, so its depth changes by that edge's shift.", "The level (+1/0) is shallow: no deeper state of its electron was found by a search that began in PBEsol, and a hydrogen-like model with a calculated band mass of 0.2 free-electron masses binds it by roughly 0.032 eV.", "At a charge of +1, it has 4 Zn at 2.16 Å, where O had 4 Zn at 1.97 Å.", "At a charge of −1 the extra electrons spread widely from each of the search's usual starting structures that settled in PBEsol, whose conduction band lies too low. So three distorted starting structures were relaxed again at a k-point where that band lies 0.88 eV higher. None gave a settled structure with those electrons localised in the gap. A DX centre isn't ruled out.", "F₂ and O₂ are taken as no richer than at 1000 K and 1 bar, and all else is at 0 K. With the Fermi level less than 2.00 eV above the valence-band top its energy is below zero, so it would form until it had pushed the Fermi level back.", "Only the nearest neighbours are listed, so longer bonds may be left out. HSE06 often makes so wide a gap too narrow, by a few tenths of an eV or, in the widest, by over 2 eV, so levels may lie further from one edge or both than is given, and one just inside the true gap may be missed. The edges' error also passes into the formation energies of charged states, and of those with a shallow or localised carrier.", "The remaining notes are on the crystal's structure and ground state.", "The crystal lies 6 meV per atom above another structure of this formula, a measured one (COD 2300450) in space group P6_3mc too but with its atoms arranged differently."], "on_the_method": {"known_error": "Twenty donors' levels were 0.15 eV from measured ones on average, but the seven deeper than 0.1 eV were 0.4 off and the worst 1.4; formation energies were 0.5 eV off for Schottky and Frenkel pairs, nearly all in halides, and a like calculation of neutral oxygen vacancies was 0.8 eV off."}}, "run_times": {"this_property": ["Our DFT code, r²SCAN single point (12 atoms, 98 k-points): 8 s on 4 vCPUs (AMD EPYC).", "Our DFT code, HSE06 single point (12 atoms, 162 k-points): 40 s on 16 vCPUs (AMD EPYC).", "Our DFT code, r²SCAN single point with band energies (12 atoms, 162 k-points, bands at 4 k-points): 9 s on 4 vCPUs (AMD EPYC).", "Our DFT code, r²SCAN DFPT Γ-point phonons, permittivity and Born charges with their ground state (12 atoms, 200 k-points, 675-point k-mesh for the density and further k-points of its own for the field's response): 90 s on 16 vCPUs (AMD EPYC).", "pydefect, finite-size charge corrections, 10 runs: 3 to 4 s each on 4 vCPUs (AMD EPYC), summing to 31 s.", "Its runs, timed or not, include those on the perfect crystal, and any on an element, but not those behind its hull of competing phases."]}}